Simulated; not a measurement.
{"formula": "Na2FeS2", "space_group": "Ibam", "property": "electric field gradients and quadrupole couplings", "method": {"name": "r²SCAN", "program": "dft", "known_error": "In our tests on 74 crystals, none a known magnet or with a U, 83 quadrupole couplings lay typically 10% from the measured ones, but small ones can be far off, and in four salts with nearly degenerate d orbitals Fe's Mössbauer splittings were mostly 1.6 to 3 times too large."}, "notes": ["The gradients are for atoms at rest. Vzz is the tensor's principal value of largest size. A coupling is the size of eQVzz/h, for the isotope's tabulated quadrupole moment Q (Stone, IAEA, INDC(NDS)-0833, 2021).", "The gradients are those of the magnetic state, whose order, uneven filling of the orbitals or slight distortion can give a site a gradient or an asymmetry that the structure's symmetry forbids. Where it makes a site's atoms differ, the largest is given. An NQR line leaves out the hyperfine field of that order, which would split it.", "The remaining notes are on the crystal's structure and ground state.", "r²SCAN can choose the wrong magnetic order, or give one to a crystal that really has none.", "r²SCAN puts the magnetic metals Cr, Fe and Co too low in energy beside many of their compounds, so this crystal's energy above the hull may be too high."], "caution": "The crystal's structure or ground state is in some doubt; see the notes after the results.", "structure": {"cell": {"a": 6.395, "b": 11.425, "c": 5.563}, "sites": [["Na", "8j", 0.1552, 0.3543, 0], ["Fe", "4a", 0, 0, 0.25], ["S", "8j", 0.2146, 0.1116, 0]], "relaxed_in": "r²SCAN", "starting_structure": "a calculated one from the Open Quantum Materials Database"}, "values": {"sites": {"Na": {"Vzz_1e21_V_per_m2": -0.43, "asymmetry": 0.08, "Vzz_axis": "along b (towards a neighbouring S)", "isotope": "23Na", "quadrupole_coupling_size_MHz": 1.08, "highest_NQR_line_MHz": 0.541}, "Fe": {"Vzz_1e21_V_per_m2": -3.87, "asymmetry": 0.79}, "S": {"Vzz_1e21_V_per_m2": -2.53, "asymmetry": 0.41, "isotope": "33S", "quadrupole_coupling_size_MHz": 4.25, "highest_NQR_line_MHz": 2.18}}}, "ground_state": {"method": "r²SCAN", "program": "dft", "energy_above_hull_meV_per_atom": 3, "magnetic_order": "antiferromagnetic"}, "notes_on_the_results": {"notes": ["Among the atoms of Na, Vzz lies along 2 different directions.", "The remaining notes are on the crystal's structure and ground state.", "Without a U, the gap in r²SCAN of a compound with moments on an open d shell can be several times too narrow."]}, "run_times": {"this_property": ["r²SCAN single point with electric field gradients (20 atoms, 128 k-points, spin-polarised): 55 s on 16 vCPUs (Intel Xeon)."]}}